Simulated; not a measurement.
{"material": "amorphous Si₀.₆Sr₀.₄O₀.₉₇N₀.₄₂ on InGaSb₂", "family": "amorphous insulators on silicon, germanium and other cubic channels", "design": {"channel": "InGaSb2", "host": "Si", "guest": "Sr", "share": 0.4, "nitrogen": 0.3}, "what": "one cell of amorphous Si₀.₆Sr₀.₄O₀.₉₇N₀.₄₂", "formula": "Sr19N20O47Si29", "method": "Quenched from the melt with the learned potential PET-MAD, which also gave the vibrations, and relaxed with its cell in r²SCAN (our DFT code). The gap with vibrations is from one snapshot, so its difference from the gap at rest is noisy. A gap is at Γ. It passes over one filled level for every 20 anions, and up to as many empty ones that are spread over fewer than ten atoms. The optical permittivity is from r²SCAN in VASP.", "check_against_measurements": {"summary": "This method failed its check, against internal photoemission from one group on 12 channels and photoemission from seven groups on silicon. Between channels, a change in the insulator's conduction edge over the channel's valence edge was 0.68 eV off (root mean square), where 0.5 was allowed and predicting no change gives 0.70. A change of insulator was 0.69 eV off for electrons, against 0.64, and 0.87 for holes, against 0.92. Without silica, both were about twice as far off as predicting no change. Against internal photoemission, the conduction edges of insulators other than silica lay 0.5 eV too low on silicon, on average, and 0.5 eV too high on germanium. Barriers for holes were 0.7 eV too high on average, and Al₂O₃'s and HfO₂'s on silicon 0.9 to 2.3 eV too high. Nine of the alloy channels weren't compared, SiGe among them. The channel's gap, which the barrier for electrons subtracts, is unchecked, as are the density, the permittivity and the bonds.", "properties": {}}, "caveats": ["By our own rule, a cell is partly crystallised if its cations' strongest Bragg peak is over half a perfect crystal's. Glassy ones have 0.15 to 0.4 of it, and some lie between.", "The hybrid's gaps of these glasses can miss those of real films by about 2 eV either way. Silica's is 9.9 eV against a measured 8.9 (Afanas'ev and Stesmans, 2000)."], "quench_ps": 13.8, "partly_crystallised": false, "density_g_cm3": 3.467, "optical_permittivity_zz": 2.978, "gap_ev": {"r2scan": 3.597, "hse06": 4.469, "dielectric_dependent_pbe0": 5.925, "dielectric_dependent_pbe0_with_vibrations": 5.716}, "cations": {"Si": {"anions_around": 3.966, "median_bond_angstrom": 1.669}, "Sr": {"anions_around": 6.421, "median_bond_angstrom": 2.623}}, "largest_force_left_ev_angstrom": 0.284, "structure_from_learned_potential": {"lattice_angstrom": [[11.938, 0.0, 0.0], [0.0, 11.938, 0.0], [0.0, 0.0, 11.938]], "sites_fractional": [["N", 0.2975, 0.589, 0.2839], ["O", 0.9428, 0.9014, 0.2262], ["O", 0.759, 0.7349, 0.6825], ["N", 0.509, 0.2492, 0.3823], ["Si", 0.0716, 0.0948, 0.6396], ["Si", 0.4102, 0.8056, 0.7245], ["Si", 0.6411, 0.805, 0.6444], ["Si", 0.8327, 0.4724, 0.713], ["N", 0.128, 0.6662, 0.6584], ["Sr", 0.0053, 0.5827, 0.4421], ["O", 0.1501, 0.9088, 0.1087], ["Si", 0.2023, 0.2834, 0.0035], ["Sr", 0.4474, 0.7134, 0.1761], ["O", 0.467, 0.121, 0.1876], ["Si", 0.4081, 0.4006, 0.9081], ["Sr", 0.7411, 0.1097, 0.4471], ["Si", 0.096, 0.5336, 0.0041], ["O", 0.8788, 0.5095, 0.2961], ["O", 0.0934, 0.5043, 0.257], ["Si", 0.1306, 0.0804, 0.8786], ["O", 0.8405, 0.715, 0.2087], ["Si", 0.5727, 0.0179, 0.1818], ["O", 0.247, 0.2451, 0.1257], ["Si", 0.4773, 0.1223, 0.3285], ["O", 0.2315, 0.9907, 0.9068], ["O", 0.9632, 0.8246, 0.786], ["Si", 0.0685, 0.5669, 0.7369], ["Sr", 0.897, 0.0081, 0.0615], ["O", 0.3815, 0.2571, 0.5736], ["O", 0.7412, 0.5311, 0.1049], ["N", 0.3597, 0.9413, 0.704], ["O", 0.0612, 0.2302, 0.6183], ["O", 0.4404, 0.0061, 0.924], ["Si", 0.9597, 0.7732, 0.1733], ["O", 0.4488, 0.4666, 0.0159], ["O", 0.5186, 0.904, 0.1331], ["N", 0.9687, 0.1231, 0.2721], ["O", 0.3472, 0.8033, 0.8572], ["O", 0.4857, 0.4051, 0.8009], ["Si", 0.1655, 0.8622, 0.2344], ["Sr", 0.951, 0.8257, 0.5825], ["Sr", 0.6929, 0.4357, 0.2816], ["Sr", 0.8547, 0.6836, 0.89], ["Sr", 0.1397, 0.2718, 0.3047], ["N", 0.0728, 0.5816, 0.8772], ["O", 0.22, 0.7501, 0.4679], ["O", 0.8097, 0.9773, 0.8556], ["N", 0.5501, 0.8129, 0.7474], ["Si", 0.376, 0.2623, 0.4375], ["O", 0.3243, 0.9342, 0.4653], ["Sr", 0.4248, 0.3307, 0.1777], ["Si", 0.9832, 0.9943, 0.326], ["Sr", 0.3203, 0.0191, 0.0975], ["O", 0.4508, 0.5423, 0.4603], ["N", 0.5792, 0.0196, 0.33], ["O", 0.837, 0.2112, 0.1063], ["O", 0.2427, 0.5432, 0.51], ["O", 0.6451, 0.1806, 0.6131], ["Si", 0.4735, 0.6674, 0.5174], ["Si", 0.3217, 0.5091, 0.3999], ["O", 0.0209, 0.0, 0.8947], ["Sr", 0.2509, 0.292, 0.7135], ["O", 0.9742, 0.5241, 0.0771], ["Si", 0.7279, 0.6617, 0.1402], ["O", 0.7029, 0.7347, 0.0286], ["O", 0.9715, 0.336, 0.1957], ["N", 0.301, 0.8371, 0.2602], ["O", 0.1819, 0.6109, 0.0797], ["Sr", 0.493, 0.0383, 0.5841], ["O", 0.0069, 0.3945, 0.488], ["N", 0.1058, 0.1958, 0.949], ["N", 0.7307, 0.5016, 0.6226], ["Si", 0.7383, 0.6349, 0.5801], ["Si", 0.2293, 0.025, 0.426], ["O", 0.9336, 0.568, 0.695], ["O", 0.6269, 0.3019, 0.117], ["Si", 0.2402, 0.6655, 0.577], ["O", 0.8921, 0.347, 0.6863], ["N", 0.3765, 0.6977, 0.6251], ["O", 0.8111, 0.471, 0.8462], ["O", 0.7911, 0.2653, 0.3208], ["Si", 0.3511, 0.9495, 0.8433], ["Si", 0.0107, 0.355, 0.6127], ["Sr", 0.7015, 0.8138, 0.3729], ["Si", 0.9676, 0.4736, 0.207], ["Si", 0.1748, 0.6141, 0.2213], ["Si", 0.9305, 0.9543, 0.7978], ["N", 0.3078, 0.3099, 0.9118], ["N", 0.128, 0.9644, 0.337], ["N", 0.3109, 0.3712, 0.3763], ["Sr", 0.9302, 0.3334, 0.9631], ["Si", 0.7005, 0.2002, 0.0633], ["O", 0.7273, 0.2369, 0.9325], ["N", 0.9539, 0.0293, 0.6772], ["Si", 0.3204, 0.8149, 0.3965], ["N", 0.6742, 0.0643, 0.0944], ["N", 0.6091, 0.6934, 0.5462], ["O", 0.1314, 0.4027, 0.0152], ["O", 0.9611, 0.7835, 0.0395], ["N", 0.3241, 0.1307, 0.3811], ["Si", 0.8865, 0.2282, 0.2362], ["Sr", 0.6477, 0.4381, 0.957], ["O", 0.9008, 0.9597, 0.428], ["O", 0.0954, 0.431, 0.6964], ["O", 0.6713, 0.9133, 0.5681], ["Sr", 0.6146, 0.9035, 0.9413], ["O", 0.6336, 0.6668, 0.2396], ["O", 0.1483, 0.061, 0.5314], ["Sr", 0.1348, 0.7955, 0.9268], ["Sr", 0.5609, 0.361, 0.6046], ["Sr", 0.7743, 0.1564, 0.7501], ["O", 0.8287, 0.6775, 0.4871], ["O", 0.444, 0.7566, 0.4143], ["O", 0.1594, 0.1016, 0.7459], ["N", 0.085, 0.7323, 0.2428]]}, "structure_after_r2scan": {"lattice_angstrom": [[11.872, -0.346, 0.193], [-0.346, 12.001, -0.072], [0.193, -0.072, 11.818]], "sites_fractional": [["N", 0.2834, 0.5836, 0.2737], ["O", 0.9322, 0.8809, 0.2316], ["O", 0.7791, 0.7416, 0.6663], ["N", 0.5057, 0.2612, 0.3703], ["Si", 0.0682, 0.1017, 0.6312], ["Si", 0.4393, 0.8014, 0.7359], ["Si", 0.6619, 0.8114, 0.6477], ["Si", 0.8335, 0.4864, 0.6886], ["N", 0.1675, 0.6595, 0.7167], ["Sr", 0.9781, 0.5588, 0.4456], ["O", 0.1802, 0.8924, 0.1135], ["Si", 0.2035, 0.3036, 0.9975], ["Sr", 0.4497, 0.7308, 0.2288], ["O", 0.4585, 0.1344, 0.1689], ["Si", 0.4246, 0.4378, 0.9034], ["Sr", 0.797, 0.1145, 0.5242], ["Si", 0.0569, 0.508, 0.0042], ["O", 0.8588, 0.4755, 0.3091], ["O", 0.0724, 0.4969, 0.2627], ["Si", 0.1466, 0.0703, 0.8547], ["O", 0.849, 0.6803, 0.2031], ["Si", 0.5462, 0.018, 0.1682], ["O", 0.2398, 0.2761, 0.1244], ["Si", 0.4651, 0.1362, 0.3106], ["O", 0.2256, 0.9665, 0.8823], ["O", 0.9888, 0.8406, 0.7755], ["Si", 0.0714, 0.5607, 0.7498], ["Sr", 0.8856, 0.9826, 0.0573], ["O", 0.3838, 0.2629, 0.5706], ["O", 0.6587, 0.5438, 0.1901], ["N", 0.3993, 0.9313, 0.7002], ["O", 0.0515, 0.2327, 0.6674], ["O", 0.4352, 0.039, 0.9076], ["Si", 0.9614, 0.7589, 0.1712], ["O", 0.4886, 0.4897, 0.0083], ["O", 0.474, 0.9106, 0.1188], ["N", 0.9843, 0.1018, 0.2384], ["O", 0.3728, 0.8099, 0.8684], ["O", 0.4864, 0.4202, 0.7854], ["Si", 0.1756, 0.8525, 0.2429], ["Sr", 0.9887, 0.8333, 0.5644], ["Sr", 0.6841, 0.3746, 0.3062], ["Sr", 0.8585, 0.6959, 0.8657], ["Sr", 0.1366, 0.2828, 0.3157], ["N", 0.0307, 0.5678, 0.8855], ["O", 0.2208, 0.7672, 0.5209], ["O", 0.8085, 0.9508, 0.8526], ["N", 0.5786, 0.8043, 0.7631], ["Si", 0.3759, 0.276, 0.4346], ["O", 0.2969, 0.9655, 0.4875], ["Sr", 0.4229, 0.3646, 0.1733], ["Si", 0.985, 0.9867, 0.3144], ["Sr", 0.2953, 0.0582, 0.076], ["O", 0.4467, 0.5846, 0.433], ["N", 0.5472, 0.0248, 0.3169], ["O", 0.842, 0.1872, 0.0968], ["O", 0.243, 0.5586, 0.5156], ["O", 0.6354, 0.17, 0.6367], ["Si", 0.4813, 0.6887, 0.5199], ["Si", 0.3162, 0.525, 0.3982], ["O", 0.0104, 0.0362, 0.8803], ["Sr", 0.2642, 0.2972, 0.7299], ["O", 0.9396, 0.4947, 0.0866], ["Si", 0.7185, 0.6633, 0.155], ["O", 0.7188, 0.6729, 0.0165], ["O", 0.9682, 0.3163, 0.2092], ["N", 0.2969, 0.8322, 0.3002], ["O", 0.1545, 0.5816, 0.0756], ["Sr", 0.4974, 0.0391, 0.5448], ["O", 0.0304, 0.369, 0.4913], ["N", 0.1707, 0.1876, 0.9214], ["N", 0.7544, 0.513, 0.5778], ["Si", 0.7508, 0.6507, 0.5546], ["Si", 0.2177, 0.0438, 0.4159], ["O", 0.953, 0.5716, 0.6731], ["O", 0.6476, 0.2911, 0.1174], ["Si", 0.2549, 0.6653, 0.6068], ["O", 0.8882, 0.3598, 0.6768], ["N", 0.3969, 0.6908, 0.642], ["O", 0.783, 0.4971, 0.8137], ["O", 0.799, 0.2115, 0.329], ["Si", 0.3615, 0.9503, 0.8358], ["Si", 0.0176, 0.3534, 0.6226], ["Sr", 0.7278, 0.8543, 0.3724], ["Si", 0.9491, 0.4484, 0.2155], ["Si", 0.1601, 0.6024, 0.2163], ["Si", 0.9303, 0.9584, 0.7863], ["N", 0.3007, 0.3785, 0.9205], ["N", 0.1237, 0.9574, 0.3381], ["N", 0.315, 0.3863, 0.3826], ["Sr", 0.936, 0.2571, 0.8899], ["Si", 0.7057, 0.1856, 0.0561], ["O", 0.7323, 0.2174, 0.9221], ["N", 0.9483, 0.0272, 0.6599], ["Si", 0.3114, 0.8386, 0.4368], ["N", 0.6587, 0.0496, 0.0776], ["N", 0.6217, 0.7094, 0.5375], ["O", 0.0865, 0.3757, 0.9949], ["O", 0.9665, 0.7821, 0.0371], ["N", 0.3156, 0.1468, 0.3655], ["Si", 0.8907, 0.198, 0.2288], ["Sr", 0.6868, 0.4585, 0.9922], ["O", 0.9027, 0.9689, 0.4252], ["O", 0.1016, 0.4308, 0.7053], ["O", 0.6829, 0.9287, 0.5818], ["Sr", 0.5987, 0.8368, 0.9775], ["O", 0.6523, 0.7701, 0.2032], ["O", 0.1269, 0.1069, 0.5036], ["Sr", 0.1501, 0.7674, 0.9251], ["Sr", 0.5774, 0.3511, 0.6193], ["Sr", 0.6327, 0.0693, 0.8101], ["O", 0.8445, 0.704, 0.4643], ["O", 0.4437, 0.8031, 0.4544], ["O", 0.1704, 0.0797, 0.7167], ["N", 0.0849, 0.7245, 0.2402]]}, "run_times": ["r²SCAN and HSE06 on the channel's crystal in our DFT code (8 atoms): 296 s on 16 vCPUs (Intel Xeon).", "melt, quench and vibrations of the glass with PET-MAD, 6 runs (115 atoms): 3,086 to 3,284 s each on 4 vCPUs (AMD EPYC).", "r²SCAN relaxation of the glass in our DFT code, 6 runs (115 atoms): 226 to 850 s each on 16 vCPUs (AMD EPYC, Intel Xeon).", "levels of the glass in our DFT code, once with HSE06 and twice with dielectric-dependent PBE0, 6 runs (115 atoms): 249 to 459 s each on 16 vCPUs (AMD EPYC, Intel Xeon).", "melt and quench of the insulator on the channel with PET-MAD, 10 runs (285 atoms): 802 to 4,012 s each on 16 vCPUs (AMD EPYC, Intel Xeon).", "r²SCAN relaxation of the stack in our DFT code, 10 runs (285 atoms): 461 to 1,709 s each on 16 vCPUs (AMD EPYC, Intel Xeon)."]}